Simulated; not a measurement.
{"formula": "FePtPaO6", "space_group": "P-31c", "property": "Bader charges", "method": {"name": "r²SCAN+U (U = 2.5 eV on Fe), with Bader's analysis of the density", "program": "our DFT code", "known_error": "In our tests on over 100 crystals, our DFT code's and VASP's mean charges of an element differed by 0.01 e in the median, and by about 0.3 e at most, in perchlorates, where our DFT code's match a calculation with all the electrons."}, "notes": ["A Bader charge is not an oxidation state: in a salt it's usually smaller, and in an alloy it also counts how the atoms share the space.", "Our own script averages the atoms' charges, and gives any maximum of the density on a bond between two like atoms of a non-metal or metalloid to those atoms.", "The values leave out spin–orbit coupling.", "The remaining notes are on the crystal's structure and ground state.", "Few compounds of Pa have been made, so a missing competing phase is likelier than usual.", "In our tests on oxides, the gap in r²SCAN with a U missed measured ones by 0.5 eV on average, and was about as often too wide as too narrow.", "r²SCAN+U can choose the wrong magnetic order, or give one to a crystal that really has none."], "values": {"mean_charges_e": {"Fe": 1.98, "Pt": 1.55, "Pa": 2.94, "O": -1.08}, "mean_basin_volumes_Å3": {"Fe": 8.0, "Pt": 12.4, "Pa": 15.3, "O": 12.0}}, "structure": {"cell": {"a": 5.271, "c": 8.957}, "sites": [["Fe", "2b", 0, 0, 0], ["Pt", "2c", "1/3", "2/3", 0.25], ["Pa", "2d", "2/3", "1/3", 0.25], ["O", "12i", 0.0227, 0.3382, 0.1238]], "relaxed_in": "r²SCAN+U (U = 2.5 eV on Fe)", "starting_structure": "a calculated one from the Alexandria database"}, "ground_state": {"method": "r²SCAN+U", "program": "our DFT code", "energy_above_hull_meV_per_atom": 135, "magnetic_order": "antiferromagnetic"}, "run_times": {"this_property": ["Our DFT code, r²SCAN+U single point with Bader charges (18 atoms, 245 k-points, spin-polarised): 19 s on 16 vCPUs (AMD EPYC)."]}}